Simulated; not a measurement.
{"formula": "PbTe", "space_group": "Fm-3m", "property": "point defect", "of": {"defect": "interstitial Te"}, "method": {"name": "HSE06 supercell at one k-point, with the atoms relaxed from where r²SCAN+rVV10 left them after a search in PBEsol, and corrected for its size, with r²SCAN+rVV10's changes of energy in a larger supercell of 128 atoms", "program": "VASP 6.6.1, with our DFT code for the band gap and the permittivities, our DFT code for the step to the valence-band top, and pydefect 0.10.1 for the correction", "known_error": "This sort of defect wasn't checked systematically, but donors' levels deeper than 0.1 eV were 0.3 eV from measured ones on average, and anion vacancies' 0.5 eV; those tests had no larger supercell and no relaxation in the hybrid. Any check of this hybrid's levels against measurement, here or in the notes, used r²SCAN's step from the supercell's highest filled level to the valence-band top. None was repeated with the hybrid's own step, which is used here. That step is calculated in our DFT code, and is taken to be the same in VASP."}, "notes": ["Charges from +4 to −2 were calculated, in a supercell of 54 atoms whose images lie 13.8 Å apart. There, at one mean-value k-point, away from Γ, VASP relaxed 20 defect structures with PBEsol, and then, with r²SCAN+rVV10, the best at each charge that the defect held. A relaxation stops, often at its first step in the second functional, once it is predicted to gain under 4 meV more in the first or 8 meV in the second, and that gain is counted. One that runs out of steps may have up to 50 meV left. The size correction (after Kumagai and Oba) uses a static permittivity of over 200.", "Only the nearest neighbours are listed, so longer bonds may be left out.", "The remaining notes are on the crystal's structure and ground state.", "The ground state's two gaps alone don't show whether spin–orbit coupling has inverted the bands.", "Without spin–orbit coupling, the gap in r²SCAN+rVV10 of a compound of Pb, Bi or Po can be far wider than the real one, as it is in PbTe and Bi₂Te₃.", "With spin–orbit coupling a gap in r²SCAN+rVV10 is usually too narrow, unless the bands are inverted, so it needn't be nearer the real one than the gap without."], "caution": "Some of these results are doubtful; see the notes after them.", "values": {"host_band_gap_eV": 1.15, "stable_charges": [0], "further_charges_may_be_stable": true, "transition_levels": []}, "structure": {"cell": {"a": 6.492}, "sites": [["Pb", "4a", 0, 0, 0], ["Te", "4b", 0.5, 0.5, 0.5]], "relaxed_in": "r²SCAN+rVV10", "starting_structure": "a measured one from the Crystallography Open Database"}, "ground_state": {"method": "r²SCAN+rVV10", "program": "our DFT code", "energy_above_hull_meV_per_atom": 0, "magnetic_order": "none"}, "notes_on_the_results": {"notes": ["VASP then relaxed the perfect cell and six of the defect's structures in HSE06, on the same lattice but without dispersion forces. The perfect cell's atoms hardly moved. The valence-band top is the perfect cell's highest level, moved by HSE06's own step from its k-point to the true top, and the gap of 1.1 eV is HSE06's by our DFT code. These values leave out spin–orbit coupling, which narrows the ground state's gap by 0.93 eV. The step from the perfect cell's highest filled level to the valence-band top is 0.33 eV, by two HSE06 runs in our DFT code on r²SCAN+rVV10's structures: the perfect supercell at its one k-point, and the crystal's own cell on a k-mesh. Having only one k-point shifts that level, usually downwards through the exact exchange, and counting the step from it cancels that error.", "With r²SCAN+rVV10, VASP also relaxed the states that are stable or nearly so in a larger supercell, of 128 atoms whose images lie 18.4 Å apart, and corrected them likewise. That changed their energies by +0.24 eV at +3, +0.26 eV at +2, +0.14 eV at +1, +0.10 eV at 0 and +0.06 eV at −2. HSE06 wasn't run in that cell, and its energies at those charges are given the same changes.", "The defect is neutral at every Fermi level, with no level found in the gap. No positive state was found to be stable in the gap. No negative state was found to be stable in the gap (though the crossing (0/−2) lies only 0.08 eV inside the conduction band).", "Counting from the valence-band top, the study from r²SCAN+rVV10's energies, in the same gap, has no level in the gap.", "At a charge of 0, it has 1 Te at 2.66 Å and 3 Pb at 3.03 to 3.07 Å, and one Te atom has moved 1.3 Å away from it.", "At a charge of −2 it can rearrange, but the best such structure that was found misses being stable by 0.17 eV where it comes nearest: it has 4 Pb at 3.01 Å and 4 Te at 3.23 to 3.29 Å.", "The defect's own relaxation in HSE06 gained 0.01 eV at 0 and 0.02 eV at −2.", "Not every starting structure settled in the search for a distortion that traps a hole at a charge of −2, so a lower state at a charge of −1 may have been missed.", "These further numbers aren't settled. States at a charge of +4, +3, +2 and +1 aren't counted, since a carrier is held only weakly or loosely, and a distortion that wasn't calculated might trap it. If they are counted, then by HSE06's own states, at +4, +3, +2, +1, 0 and −2, (+4/+1) lies 0.19 eV above the valence-band top, (+1/0) lies 0.20 eV above the valence-band top, the uncounted state at a charge of +2 misses being stable by 0.07 eV and the uncounted state at a charge of +3 misses being stable by 0.14 eV. The energy of so spread a hole depends on the cell. At its one k-point, the perfect crystal's highest filled level lies 0.33 eV below the valence-band top, and the hole gains up to 0.07 eV by exchange with itself."]}, "run_times": {"this_property": ["Our DFT code, r²SCAN single point, 2 runs (2 atoms): 3 s (8×8×8 k-mesh) and 6 s (5×5×5 k-mesh) on 4 vCPUs (Intel Xeon).", "Our DFT code, r²SCAN single point with band energies, 3 runs (2 atoms): from 3 s (5×5×5 k-mesh, bands at 47 k-points) to 5 s (5×5×5 k-mesh, bands at 13 k-points) on 4 vCPUs, summing to 12 s.", "Our DFT code, HSE06 single point with band energies (2 atoms, 6×6×6 k-mesh, bands at 1 k-point): 8 s on 16 vCPUs (AMD EPYC).", "Our DFT code, r²SCAN DFPT Γ-point phonons, permittivity and Born charges with their ground state (2 atoms, 7×7×7 k-mesh, 11×11×11 k-mesh for the density and further k-points of its own for the field's response): 38 s on 4 vCPUs (AMD EPYC).", "Our DFT code, r²SCAN DFPT Γ-point phonons with their ground state (2 atoms, 11×11×11 k-mesh): 12 s on 4 vCPUs (AMD EPYC).", "pydefect, finite-size charge corrections, 30 runs: 2 to 3 s each on 4 vCPUs, summing to 61 s.", "Our DFT code, HSE06 single point of the perfect supercell for the step to the valence-band top (54 atoms, 1 k-point): 22 s on 16 vCPUs (Intel Xeon).", "Our DFT code, HSE06 single point with band edges for the step to the valence-band top (2 atoms, 392 k-points): 8 s on 16 vCPUs (Intel Xeon).", "Its runs, timed or not, include those on the perfect crystal, and the semilocal search for the defect's structures."]}}